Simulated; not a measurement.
{"formula": "MgAm2(BO3)2", "space_group": "C2/m", "property": "refractive index and optical absorption", "method": {"name": "r²SCAN by independent particles, moved to HSE06's gap, without excitons, local fields, phonons or spin–orbit coupling", "program": "dft", "known_error": "In our test on PbTe, whose gap spin–orbit coupling nearly closes, this method falsely made it a solar cell of 28% efficiency."}, "notes": ["Spin–orbit coupling, which is left out, splits a partly filled f shell, and may change the gap and this spectrum markedly.", "The onsets share the error of HSE06's gap. We have no test on such magnets, and in our tests on four magnetic dioxides of actinides HSE06 missed the measured gap by 0.3 eV on average.", "The remaining notes are on the crystal's structure and ground state.", "Nearly all the compounds of Am from which the hull is built are copies of like elements' compounds, so a missing competing phase is likelier than usual.", "A partly filled 5f shell has several states in r²SCAN, and a calculation can end in one that is up to 0.1 eV per atom above the lowest, with another gap and another ranking of the magnetic orders. In our tests against measurement, r²SCAN bound trivalent americium too weakly, by about 0.8 eV for each Am atom, and tetravalent by 0.4. So it can make americium divalent where it really isn't.", "The ground state's moments on americium are the spins alone, without the orbital moments that spin–orbit coupling brings. In trivalent americium, the usual kind, the orbital moment cancels the spin, so americium may really have no moment.", "r²SCAN puts the filled 5f levels of americium too high and the empty ones too low, so the real gap may be much wider than r²SCAN's, as it was by 1.5 to 2 eV in our tests of three dioxides.", "The ground state's two gaps alone don't show whether spin–orbit coupling has inverted the bands.", "With spin–orbit coupling a gap in r²SCAN is usually too narrow, unless the bands are inverted, so it needn't be nearer the real one than the gap without.", "r²SCAN can choose the wrong magnetic order, or give one to a crystal that really has none."], "caution": "Some of these results are doubtful; see the notes after them.", "structure": {"cell": {"a": 9.114, "b": 5.153, "c": 6.125, "beta": 118.88}, "sites": [["Mg", "2a", 0, 0, 0], ["Am", "4i", 0.208, 0, 0.6738], ["B", "4i", 0.4342, 0, 0.2287], ["O", "4i", 0.267, 0, 0.1612], ["O", "8j", 0.0214, 0.269, 0.2642]], "relaxed_in": "r²SCAN", "starting_structure": "a guess, made by putting other elements into another crystal's structure, with its cell estimated from like compounds, by learned potentials and a fit to DFT's volumes"}, "values": {"refractive_index_at_long_wavelengths": 2.18, "electronic_permittivity": 4.74, "refractive_index_at_589_nm": 2.53, "refractive_index_at_589_nm_by_polarisation": {"at 8° from c": 2.37, "along b": 2.47, "nearly perpendicular to the bc plane": 2.75}, "birefringence_at_long_wavelengths": 0.176, "birefringence_at_589_nm": 0.384, "abbe_number": null, "onset_of_direct_absorption_at_1_per_μm_eV": 1.78, "onset_above_band_gap_eV": 0.13, "onset_of_direct_absorption_at_10_per_μm_eV": 2.42, "direct_absorption_at_589_nm_per_μm": 4.9, "efficiency_of_an_ideal_solar_cell_0.5_μm_thick_by_direct_absorption_percent": 25.0}, "ground_state": {"method": "r²SCAN", "program": "dft", "energy_above_hull_meV_per_atom": 31, "magnetic_order": "ferromagnetic"}, "notes_on_the_results": {"notes": ["Spin–orbit coupling takes much of r²SCAN's gap, so this spectrum, which lacks it, may be far from the real one.", "Every transition is moved up by 1.17 eV, which makes the least direct gap 1.65 eV, as in HSE06. That is also its band gap.", "The transition across r²SCAN's least direct gap, at Γ, is forbidden or nearly so: its Kane energy 2|p|²/m is under 0.01 eV. No transition at that point up to 3.0 eV higher has a mean Kane energy of 1 eV.", "Some polarisation reaches 1 per μm at 1.71 eV, and at 2.21 eV all of them do, a spread of 0.50 eV. The first polarisation lies along b and the last nearly perpendicular to the ab plane, 90° apart.", "Up to 9 eV, the mean ε₂, smoothed by 0.1 eV, has peaks of 3.2 at 2.8 eV and 2.5 at 3.7 eV.", "Light of 589 nm lies above the direct gap, so the index there is the real part of a complex one, which we haven't tested and which can change fast with the wavelength. The mean index rises by 0.0637 from 656 to 486 nm, for an Abbe number of 24.0, which doesn't count, since the crystal absorbs at or near those wavelengths.", "Sunlight (AM1.5G) offers 24.0 mA/cm² above the band gap of 1.65 eV, of which a film 500 nm thick on a mirror, with no reflection at its front, absorbs 20.1. With only the radiative loss of a perfect absorber with that gap, a film's efficiency would be 25.0%. That is as uncertain as the absorption near the edge.", "The shift exceeds the gap that it corrects, so the strength of the absorption near the edge is uncertain. Where that absorption is strong, the index is uncertain too, even at long wavelengths. In a magnet one shift for all transitions is crude, and those within an ion's own shell, which colour many such crystals, are missing. Local fields, which are strong in a molecule or a molecular ion, would lower the index most along its bonds, and can halve the birefringence. With Am, spin–orbit coupling could lower the edge by anything from almost nothing to about 1.2 eV, and no value from this spectrum is corrected for that. If p, d or f levels of Am form a band edge, spin–orbit coupling mixes them, which can brighten a weak or forbidden transition, though not one that parity forbids, and can shrink the spread between polarisations. r²SCAN misplaces the f levels of Am, so the transitions from or to them are unreliable."]}, "run_times": {"this_property": ["HSE06 single point with band energies (11 atoms, 60 k-points, bands at 4 k-points, spin-polarised): 2.2 min on 16 vCPUs (Intel Xeon).", "PBEsol+U single point (11 atoms, 3×3×3 k-mesh, spin-polarised): 7 s on 4 vCPUs (Intel Xeon).", "HSE06 single point (11 atoms, 60 k-points, spin-polarised): 65 s on 16 vCPUs (Intel Xeon).", "r²SCAN single point with independent-particle optics, 2 runs (11 atoms, 294 k-points, spin-polarised): 28 s (1 k-point for the optics, 38 empty bands) and 2.2 min (54 empty bands, k·p interpolation between the k-points) on 16 vCPUs.", "Together these used 97 vCPU-minutes."]}}